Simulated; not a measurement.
{"formula": "Sc3VO", "space_group": "P4/mmm", "property": "relaxed structure and formation energy", "method": {"name": "r²SCAN", "program": "dft", "known_error": "On magnetic metals in our tests, it missed measured formation enthalpies by 0.08 eV per atom and volumes by 2% on average. Its competing phases and elements may have used one too. Put on one zero, their energies agreed within 0.13 meV per atom in nine of ten, but about one magnetic run in fifty ended in another state."}, "notes": ["A learned potential took the relaxation's first steps, and DFT finished it. No distortion of lower symmetry was looked for, except any that an order of spins or orbitals brings, so the crystal may be unstable against one.", "The hull is built from a list of measured and predicted phases of these elements, in the same method. Most of those were relaxed by a learned potential and then loosely by DFT, which in a few left the potential's cell as it was.", "In our tests the cohesive energies of 22 transition metals missed by 0.4 eV per atom on average, and a compound carries its elements' errors in proportion.", "The states at the Fermi level are averaged over about 0.1 eV.", "A label such as Sc1 counts that element's sites, in the structure's order.", "The formation energy is relative to hcp Sc (ferromagnetic in r²SCAN, unlike the real metal; the moments lower it by about 40 meV per atom), bcc V and O₂ molecules.", "Our list of phases has no other structure of this formula, so none was compared.", "r²SCAN can give a metal moments that are too large, or that the real one lacks, and can choose the wrong order."], "caution": "Some of these results are doubtful; see the notes after them.", "values": {"formation_energy_eV_per_atom": -1.22, "energy_above_hull_meV_per_atom": 66, "cohesive_energy_eV_per_atom": 5.14, "band_gap_eV": 0.0, "states_at_fermi_level_per_eV_per_atom": 0.5, "unenhanced_sommerfeld_coefficient_mJ_per_K2_per_mol_of_atoms": 1.19, "density_g_per_cm3": 3.81, "volume_Å3_per_atom": 17.57, "magnetic_order": "antiferromagnetic", "kind_of_order_is_decided_in_this_method": true, "net_moment_μB_per_formula_unit": 0.0, "dimensions_of_bonding": 3, "is_polar": false, "nearest_neighbours_Å": {"Sc–O": 2.09, "Sc–V": 3.1}, "neighbours": {"Sc1": "2 O at 2.09 Å (180° apart), 8 Sc at 3.10 Å and 4 V at 3.24 Å", "Sc2": "2 O at 2.29 Å (180° apart), 8 Sc (4 at 3.10 and 4 at 3.24 Å) and 4 V at 3.10 Å", "V": "12 Sc (8 at 3.10 and 4 at 3.24 Å) [cuboctahedron]", "O": "6 Sc (2 at 2.09 and 4 at 2.29 Å) [OSc₆ octahedron]"}, "lowest_mixture_of_other_formulas": [{"formula": "Sc", "share_of_atoms": 0.467}, {"formula": "Sc2O3", "space_group": "Ia-3", "share_of_atoms": 0.333, "formation_energy_eV_per_atom": -3.857, "structure_is_from": "the Materials Project"}, {"formula": "V", "share_of_atoms": 0.2}], "energy_above_that_mixture_meV_per_atom": 66}, "structure": {"cell": {"a": 4.579, "c": 4.189}, "sites": [["Sc", "1a", 0, 0, 0], ["Sc", "2e", 0, 0.5, 0.5], ["V", "1c", 0.5, 0.5, 0], ["O", "1b", 0, 0, 0.5]], "relaxed_in": "r²SCAN", "before_relaxation": {"source": "a calculated one from the Alexandria database", "space_group": "Pm-3m", "cell": {"a": 4.458}, "sites": [["Sc", "3c", 0, 0.5, 0.5], ["V", "1a", 0, 0, 0], ["O", "1b", 0.5, 0.5, 0.5]]}}, "notes_on_the_results": {"notes": ["The crystal's relaxation began in space group Pm-3m with 5 atoms in the primitive cell, and didn't keep that symmetry.", "Against the structure on which the magnetic orders were first compared, the lowest one's relaxation strains the crystal by up to 5.3%."]}, "run_times": {"relaxation_and_ground_state": ["The learned potential PET-OMat, first guess at the structure, which DFT may not use (5 atoms): 7 s on 4 vCPUs (Intel Xeon).", "r²SCAN single point, 12 runs: from 3 s (5 atoms, 500 k-points, light settings) to 32 s (10 atoms, 486 k-points, spin-polarised) on 4 vCPUs, summing to 2.4 min.", "r²SCAN single point, 3 runs (spin-polarised, light settings): from 13 s (10 atoms, 250 k-points) to 19 s (20 atoms, 216 k-points) on 16 vCPUs, summing to 47 s.", "r²SCAN relaxation, 2 runs (5 atoms, 500 k-points, spin-polarised): 12 s (5 steps) and 12 s (4 steps) on 4 vCPUs.", "r²SCAN relaxation, 3 runs (spin-polarised): from 15 s (10 atoms, 216 k-points, 6 steps) to 52 s (20 atoms, 147 k-points, 8 steps) on 16 vCPUs (AMD EPYC), summing to 82 s.", "r²SCAN single point (10 atoms, 7×7×7 k-mesh, spin-polarised, light settings): 13 s on 4 vCPUs (AMD EPYC).", "r²SCAN single point with band energies (10 atoms, 486 k-points, bands at 126 k-points, spin-polarised): 17 s on 16 vCPUs (AMD EPYC).", "Together these used 51 vCPU-minutes."]}}